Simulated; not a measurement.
{"material": "amorphous Ge₂₃Sb₁₈Si₁₈Se₄₁", "nominal_atomic_percent": {"Ge": 23.0, "Sb": 18.0, "Se": 41.0, "Si": 18.0}, "how_its_cells_were_made": "A learned potential (a NEP) cooled 6 melts of about 100 atoms (starting temperature 1200 K) at 0.7 K/ps, under 0.3 GPa, and another, PET-MAD, annealed them. VASP, in r²SCAN+rVV10 without spin, then relaxed each glass's atoms and volume at 0 K. The melts were cooled under a load, which was chosen to bring six trial glasses near their measured densities. So fast a quench leaves more disorder than a real glass has, and the composition may really crystallise or unmix.", "cells": 6, "density": {"method": "The volume that VASP's r²SCAN+rVV10 gave after the learned potential's quench.", "known_error": "It was about 4% under the measured density in 32 chalcogenide glasses and films.", "g_per_cm3": 4.39}, "thermal_conductivity": {"method": "Calculated by the harmonic theory of Allen and Feldman, in r²SCAN+rVV10 without spin, by our plane-wave PAW DFT code. That relaxed each cell's atoms again at its volume, to 0.003 eV/Å, and found its force constants by perturbation theory, at 300 eV and Γ. They were interpolated to 4×4×4 wavevectors, with the long-ranged forces of the Born charges. Those forces are left out in cells 1, 2, 3, 4 and 5, where the filled and empty levels at that k-point, which may be a defect's, lie within 0.5 eV, and the levels there are smeared by 0.05 eV. A mode's diffusivity sums its couplings to the others by the heat flux, and we gave that sum's delta function a Gaussian's standard deviation of 0.45 to 0.47 meV, which is four spacings of the lower half of the modes. The modes have Bose–Einstein statistics, and the structure is frozen at every temperature. Anharmonicity, the long free paths of sound waves, any electrons' heat and a film's interfaces are left out.", "known_error": "It usually reads low, and it failed its check on changes. For about 35 chalcogenide glasses and films at room temperature, it gave a median of about 0.75 of the measured value, and 0.6 to 1.15 for eight in ten. Most bulk selenides read about 0.7, as did Ge₂Sb₂Te₅, the best-measured film, while one laboratory's films and two Te-rich glasses mostly read high. It followed the changes among bulk Ge–Ga–Se glasses, but among like tellurides it did worse than assuming none. Other temperatures are unchecked, and many such glasses soften or crystallise below 600 K.", "numerical_tests": "In tests on about ten chalcogenide cells, another k-point moved the value at 300 K by up to 4%, and the recommended 500 eV by about 1% at most. Leaving out the Born charges' forces lowered it by 2 to 6%. VASP's force constants, with our own sum, gave 7% more in one cell. Twice the atoms moved GeSe₂'s by −1 ± 3%.", "cautions": ["Some of these results are doubtful; see the notes after them."], "at_300_k_w_per_m_k": 0.159, "its_standard_error_over_the_cells": 0.002, "by_cell_at_300_k_w_per_m_k": {"1": 0.162, "2": 0.161, "3": 0.158, "4": 0.154, "5": 0.162, "6": 0.154}, "thermal_diffusivity_at_300_k_mm2_per_s": 0.119, "by_temperature_w_per_m_k": {"100 K": 0.142, "150 K": 0.151, "200 K": 0.155, "250 K": 0.157, "300 K": 0.159, "400 K": 0.16, "500 K": 0.161, "600 K": 0.161}, "notes_on_the_results": {"cautions": ["In cell 4, some interpolated modes away from Γ are imaginary, and are left out."]}}, "minimum_thermal_conductivity": {"method": "Cahill and Pohl's formula, for comparison, with the speeds of sound from Voigt's averages of VASP's r²SCAN+rVV10 elastic constants. For those a learned potential proposed how the ions follow a strain.", "known_error": "It reads high. For about 35 chalcogenides, the value at 300 K was a median 1.3 times the measured one, and 1.1 to 2.1 for eight in ten. Such cells' Young's moduli average about 14% under the measured ones, so the speeds are probably a little low.", "longitudinal_and_transverse_speeds_km_per_s": [2.82, 1.59], "at_300_k_w_per_m_k": 0.35, "at_high_temperature_w_per_m_k": 0.36}, "thermodynamics": {"method": "Our harmonic sums over the same r²SCAN+rVV10 modes of our DFT code, at constant volume.", "known_error": "They weren't checked against measurements. They leave out anharmonicity, expansion, the glass transition and the configurational entropy.", "heat_capacity_j_per_g_k": {"100 K": 0.209, "150 K": 0.253, "200 K": 0.279, "250 K": 0.293, "300 K": 0.303, "400 K": 0.313, "500 K": 0.318, "600 K": 0.321}, "vibrational_entropy_at_300_k_j_per_k_and_mole_of_atoms": 37.4, "zero_point_energy_mev_per_atom": 32.4}, "vibrations": {"method": "Our sums over the same harmonic r²SCAN+rVV10 modes and Allen–Feldman diffusivities of our DFT code, with the cells pooled. A participation ratio is 1 where all atoms share a mode's energy equally.", "known_error": "They weren't checked against measurements. In four cells of various glasses, VASP's wavenumbers agreed within about 5 cm⁻¹ (root mean square). So small a cell describes the lowest band poorly, and overstates a localised mode's participation ratio.", "columns": ["per cent of the modes", "their mean diffusivity in mm²/s", "per cent of the conductivity at 300 K", "their mean participation ratio at Γ", "per cent of the infrared intensity at Γ, by the Born charges of cell 6"], "by_wavenumber_per_cm": {"0 to 50": [11.8, 0.355, 38.0, 0.38, 1.5], "50 to 100": [24.8, 0.183, 40.9, 0.41, 3.6], "100 to 150": [17.0, 0.085, 12.7, 0.33, 6.0], "150 to 200": [12.3, 0.043, 4.6, 0.2, 9.3], "200 to 250": [12.8, 0.019, 2.0, 0.11, 6.6], "250 to 300": [4.3, 0.009, 0.3, 0.06, 3.5], "300 to 350": [2.3, 0.004, 0.1, 0.04, 3.9], "350 to 400": [5.3, 0.015, 0.6, 0.05, 39.0], "400 to 450": [6.2, 0.02, 0.8, 0.06, 22.2], "450 to 500": [2.6, 0.006, 0.1, 0.04, 4.4], "500 to 550": [0.6, 0.001, 0.0, 0.03, 0.0]}}, "run_times": ["r²SCAN+rVV10 relaxation, perturbation theory and Allen–Feldman sums in our DFT code, 5 runs (100 atoms): 802 to 900 s each on 16 vCPUs (AMD EPYC).", "r²SCAN+rVV10 relaxation, perturbation theory with a field and Allen–Feldman sums in our DFT code (100 atoms): 938 s on 16 vCPUs (AMD EPYC)."]}